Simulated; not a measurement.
{"formula": "LaYO3", "space_group": "C2", "property": "elastic stiffness", "method": {"name": "r²SCAN, from the stresses under strains of about 1% with the atoms relaxed, at 0 K", "program": "dft", "known_error": "In our tests of r²SCAN on semiconductors and insulators without moments, the bulk modulus was typically 6% from the measured one (167 crystals), and the shear modulus 4%, mostly too high (57)."}, "notes": ["The constants are the independent ones, in Voigt's notation, with x along a and y in the plane of a and b.", "The first three moduli are a polycrystal's, as Hill's means of Reuss's and Voigt's bounds, and they give the sound speeds and the Debye temperature. The hydrostatic bulk modulus is a single crystal's, in the limit of zero pressure. The minimum conductivity is Cahill's estimate of what vibrations alone would carry in the same solid fully disordered, at high temperature, and isn't the crystal's.", "An elastically stable crystal can still have unstable vibrations.", "The remaining notes are on the crystal's structure and ground state.", "The gap in r²SCAN is typically 20 to 30% too narrow, by our tests."], "caution": "The crystal's structure or ground state is in some doubt; see the notes after the results.", "values": {"bulk_modulus_GPa": 130, "shear_modulus_GPa": 50.6, "young_modulus_GPa": 134, "poisson_ratio": 0.33, "elastically_stable": true, "elastic_constants_GPa": {"C11": 199, "C12": 99.6, "C13": 89.1, "C22": 184, "C23": 103, "C33": 202, "C44": 57.5, "C55": 43.0, "C66": 57.1, "C15": 1.1, "C25": 0.6, "C35": 1.1, "C46": 0.3}, "density_g_per_cm3": 5.51, "hydrostatic_bulk_modulus_GPa": 130, "bulk_modulus_bounds_GPa": [130, 130], "shear_modulus_bounds_GPa": [50.1, 51.1], "universal_anisotropy_index": 0.1, "bulk_over_shear_modulus": 2.56, "young_moduli_along_x_y_z_GPa": [137, 113, 137], "linear_compressibilities_along_x_y_z_per_TPa": [2.6, 2.66, 2.45], "longitudinal_sound_speed_km_per_s": 5.98, "transverse_sound_speed_km_per_s": 3.03, "mean_sound_speed_km_per_s": 3.4, "debye_temperature_K": 396, "minimum_lattice_thermal_conductivity_W_per_m_K": 1.0}, "structure": {"cell": {"a": 15.567, "b": 10.954, "c": 11.018, "beta": 134.92}, "sites": [["La", "2a", 0, 0, 0], ["La", "2a", 0, 0.4953, 0], ["La", "4c", 0.0269, 0.7777, 0.7741], ["La", "4c", 0.0336, 0.278, 0.2872], ["La", "4c", 0.2481, 0.0284, 0.9665], ["Y", "2b", 0, 0.0614, 0.5], ["Y", "2b", 0, 0.559, 0.5], ["Y", "4c", 0.2437, 0.7788, 0.7382], ["Y", "4c", 0.2484, 0.2778, 0.7458], ["Y", "4c", 0.2487, 0.5279, 0.5343], ["O", "4c", 0.1081, 0.9092, 0.6978], ["O", "4c", 0.1137, 0.411, 0.5221], ["O", "4c", 0.1156, 0.6517, 0.0206], ["O", "4c", 0.1182, 0.1801, 0.7449], ["O", "4c", 0.1216, 0.1498, 0.2201], ["O", "4c", 0.122, 0.6713, 0.4853], ["O", "4c", 0.1276, 0.3681, 0.995], ["O", "4c", 0.1301, 0.8788, 0.2712], ["O", "4c", 0.1473, 0.6387, 0.769], ["O", "4c", 0.1534, 0.1329, 0.5233], ["O", "4c", 0.1536, 0.9119, 0.0278], ["O", "4c", 0.1591, 0.4181, 0.2934]], "relaxed_in": "r²SCAN", "starting_structure": "a guess, made by putting other elements into another crystal's structure, and relaxing or resizing it with learned potentials"}, "ground_state": {"method": "r²SCAN", "program": "dft", "energy_above_hull_meV_per_atom": 29, "magnetic_order": "none"}, "notes_on_the_results": {"notes": ["The remaining notes are on the crystal's structure and ground state.", "Another structure of this formula, one from the Materials Project in space group Pnma, lies 13 meV per atom below the crystal."]}, "run_times": {"this_property": ["r²SCAN relaxation in a fixed cell for the elastic constants, 9 runs (40 atoms, 3×3×3 k-mesh): from 37 s (3 steps) to 82 s (5 steps) on 16 vCPUs (AMD EPYC), summing to 9.2 min."]}}